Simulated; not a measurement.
{"reaction": "[AlFCl2]2 → 2 AlFCl2", "what": "Splitting the dimer of dichlorofluoroaluminium, in the gas", "about": "Each species is calculated as one uncharged molecule in vacuum, in its lowest form found, whatever its form in a real solid, liquid or vapour. Molecules are chosen to fill series, and some have never been made.", "series": ["Splitting the dimer of MFCl2, in the gas", "Splitting the dimer of AlCl2Z, in the gas", "Splitting the dimer of AlFZ2, in the gas"], "method": {"program": "The DFT code, in Gaussian basis sets, with all electrons and scalar relativity (X2C).", "structures": "Shapes, conformers and spins were searched with the learned potential OrbMol-v2. The lowest few of each spin were then relaxed in PBE0-D3(BJ), which also gave the harmonic vibrations. That used x2c-TZVPPall on C and H, and the energies' basis on other atoms.", "energies": "Single points on those structures, each with a search for lower electronic states, in x2c-TZVPPall (quadruple zeta from K on) with added diffuse functions, and with no counterpoise correction. Open shells are unrestricted, and so is a singlet where that lowers it. Each species has the spin that is lowest in ωB97M-V, which is the main method. ωB97M(2) is a double hybrid.", "CCSD(T)": "On restricted Hartree–Fock orbitals, in x2c-TZVPPall, plus MP2's change on going to x2c-QZVPPall with added diffuse functions. Hf to Hg instead have cc-pwCVTZ-PP and cc-pwCVQZ-PP, with core potentials. The valence is correlated, with any shells just under it, and the rest is frozen. It isn't extrapolated to a complete basis.", "thermal_terms": "An ideal gas at 1 bar, of rigid rotors with PBE0-D3(BJ)'s unscaled harmonic vibrations. The entropy of modes under about 100 cm⁻¹ is damped by Grimme's formula. Only one conformer counts, so entropies and free energies of floppy molecules are rough. All the methods share these terms, and the spin–orbit shift.", "charges_and_bond_orders": "Intrinsic charges and spin populations come from the DFT code's own form of intrinsic atomic orbitals, and bond orders are Wiberg–Mayer indices in similar orbitals.", "spin_orbit_coupling": "Only degenerate radicals' first-order lowering is counted, from their PBE0 orbitals, or for a free atom from the DFT code's built-in PBE atom."}, "check_against_measurements": "On 20 measured enthalpies of splitting dimers (halides of Li, Na, K, Al, Ga, In, Sn and Fe, and Al2Me6), ωB97M-V is off by a mean of 5 kJ/mol (3.1%), and passes the marks that were set beforehand. Its changes between like molecules are 14% off, and 28 of the 28 clear ones have the right sign. The other methods' mean errors are PBE0-D3(BJ) 3.7%, r²SCAN-D4 3.7%, ωB97M(2) 2.9%, CCSD(T) 1.5% on 12. CCSD(T)'s leaves out 2 cases with a free Cu atom or opposed spins, withheld by a rule made after this check showed that such values can be far off.", "check_of_the_search": "Of 139 random reactions that were searched again, with 2.5 times the effort and other random starts, 0 of 263 species and 2 of 32 saddles came out over 4 kJ/mol lower. The largest fall in a barrier was 41 kJ/mol (13%). The reaction enthalpies moved by a mean of 0.1 kJ/mol (0.04%). That leaves out 1 whose repeat hadn't ended.", "products_less_reactants": {"enthalpy_at_298_K_kJ_per_mol": {"ωB97M-V": 189.1, "PBE0-D3(BJ)": 186.3, "r²SCAN-D4": 193.8, "ωB97M(2)": 185.7, "CCSD(T)": 191.4}, "agreement": "The 5 values agree on its sign. They span 8 kJ/mol, or 4% of ωB97M-V's.", "its_parts_kJ_per_mol": {"ωB97M-V electronic energy": 194.1, "spin–orbit shift": 0.0, "PBE0-D3(BJ) zero-point energy": -5.4, "heating to 298 K": 0.4}, "PBE0-D3(BJ)_entropy_at_298_K_J_per_mol_K": 194, "ωB97M-V_Gibbs_energy_at_1_bar_kJ_per_mol": {"298 K": 131, "500 K": 90, "700 K": 50}, "D3(BJ)_dispersion's_part_of_PBE0's_value_kJ_per_mol": 12.7}, "ceilings_on_the_rate": {"method": "A rough ceiling, as no path was searched: the equilibrium constant, times the rate at which the two products would rejoin if every collision of hard spheres 5 Å across did so, and at most kT/h. A barrier to rejoining, a change of spin or the need to line up makes the real rate lower, perhaps by powers of ten. It's the forward rate alone, in the high-pressure limit, so a small molecule at a reactor's pressure can be far slower, and a surface far faster. The rates aren't checked against measurements, and an error of 10 kJ/mol changes one 8-fold at 300 °C. The methods share their entropies, whose error can be tenfold too, and isn't in the spread.", "200 °C": {"log10_of_the_rate_per_s": {"ωB97M-V": -1.2, "PBE0-D3(BJ)": -0.9, "r²SCAN-D4": -1.7, "ωB97M(2)": -0.8, "CCSD(T)": -1.4}, "spread_across_methods_in_powers_of_ten": 0.9, "in_ωB97M-V": {"set_by": "the products' parting", "ΔH_kJ_per_mol": 186, "log10_of_the_prefactor_of_exp(−ΔH/RT)_per_s": 19.4}}, "300 °C": {"log10_of_the_rate_per_s": {"ωB97M-V": 2.5, "PBE0-D3(BJ)": 2.7, "r²SCAN-D4": 2.1, "ωB97M(2)": 2.8, "CCSD(T)": 2.3}, "spread_across_methods_in_powers_of_ten": 0.7, "in_ωB97M-V": {"set_by": "the products' parting", "ΔH_kJ_per_mol": 185, "log10_of_the_prefactor_of_exp(−ΔH/RT)_per_s": 19.3}}, "400 °C": {"log10_of_the_rate_per_s": {"ωB97M-V": 5.0, "PBE0-D3(BJ)": 5.3, "r²SCAN-D4": 4.7, "ωB97M(2)": 5.3, "CCSD(T)": 4.9}, "spread_across_methods_in_powers_of_ten": 0.6, "in_ωB97M-V": {"set_by": "the products' parting", "ΔH_kJ_per_mol": 183, "log10_of_the_prefactor_of_exp(−ΔH/RT)_per_s": 19.2}}}, "species": [{"species": "[AlFCl2]2", "name": "dichlorofluoroaluminium dimer", "formula": "Al2Cl4F2", "spin": "singlet", "starts_relaxed": {"by the learned potential": 48, "by DFT, until clearly higher": 3}, "in_PBE0-D3(BJ)": {"bonds_to_the_centre": [{"ligand": "F", "count": 2, "binds": "bridging", "distances_Å": {"Al–F": [1.808, 1.809]}, "sum_of_those_bonds'_orders": 0.72, "ligand's_intrinsic_charge_e": -0.54}, {"ligand": "Cl", "count": 4, "distances_Å": {"Al–Cl": 2.065}, "bond_order": 0.97, "relaxed_force_constant_N_per_m": 287, "ligand's_intrinsic_charge_e": -0.35}], "angles_degrees": {"Cl–Al–Cl": [124], "Cl–Al–F": [111], "F–Al–F": [80]}, "distance_between_the_centres_Å": 2.763, "bond_order_between_the_centres": 0.03, "centre's_charge_e": {"intrinsic": 1.23, "Bader": 2.5}, "dipole_moment_D": 0.0, "highest_filled_level_eV": -9.63, "orbital_gap_eV": 8.4, "zero_point_energy_kJ_per_mol": 35.8, "entropy_at_298_K_J_per_mol_K": 428, "strongest_harmonic_infrared_bands_[cm⁻¹,km/mol]": [[141, 36], [277, 21], [552, 116], [584, 522], [655, 393]], "atoms_Å": "Al 0.000 0.000 0.000; F -1.175 1.344 0.287; Cl 0.287 -0.312 -2.021; Cl 1.526 0.041 1.391; Al -2.585 0.389 0.896; F -1.409 -0.955 0.611; Cl -4.109 0.349 -0.496; Cl -2.873 0.702 2.917"}}, {"species": "AlFCl2", "name": "dichlorofluoroaluminium", "formula": "AlCl2F", "spin": "singlet", "starts_relaxed": {"by the learned potential": 16, "by DFT, until clearly higher": 3}, "in_PBE0-D3(BJ)": {"bonds_to_the_centre": [{"ligand": "F", "count": 1, "distances_Å": {"Al–F": 1.633}, "bond_order": 0.65, "relaxed_force_constant_N_per_m": 493, "ligand's_intrinsic_charge_e": -0.6}, {"ligand": "Cl", "count": 2, "distances_Å": {"Al–Cl": 2.064}, "bond_order": 0.98, "relaxed_force_constant_N_per_m": 289, "ligand's_intrinsic_charge_e": -0.35}], "angles_degrees": {"Cl–Al–Cl": [121], "Cl–Al–F": [119]}, "centre's_charge_e": {"intrinsic": 1.3, "Bader": 2.46}, "dipole_moment_D": 0.49, "highest_filled_level_eV": -9.66, "orbital_gap_eV": 8.11, "zero_point_energy_kJ_per_mol": 15.2, "entropy_at_298_K_J_per_mol_K": 311, "strongest_harmonic_infrared_bands_[cm⁻¹,km/mol]": [[201, 23], [232, 56], [438, 7], [636, 213], [886, 146]], "atoms_Å": "Al 0.000 0.000 0.000; F 0.338 0.968 -1.271; Cl 1.447 -0.322 1.436; Cl -1.865 -0.874 0.135"}}], "notes_on_the_results": {"remarks": ["The dimer is bridged by 2 F."]}, "run_times": ["search over shapes, conformers and spins, with the learned potential OrbMol-v2, 2 runs (4 to 8 atoms): 13 to 58 s each on 4 vCPUs (AMD EPYC).", "PBE0-D3(BJ) relaxations and vibrations, in the DFT code, 2 runs (4 to 8 atoms): 41 to 426 s each on 4 vCPUs (AMD EPYC).", "single points in four functionals, with PBE0's charges and bond orders, in the DFT code, 2 runs (4 to 8 atoms): 16 to 79 s each on 4 vCPUs (AMD EPYC).", "CCSD(T) in a triple-zeta basis, and MP2 in a quadruple-zeta one, in the DFT code (8 atoms): 82 s on 16 vCPUs (AMD EPYC).", "CCSD(T) in a triple-zeta basis, and MP2 in a quadruple-zeta one, in the DFT code (4 atoms): 8 s on 8 vCPUs (AMD EPYC)."]}